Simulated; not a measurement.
{"formula": "WO(PO4)", "space_group": "P2_12_12_1", "property": "effective masses", "method": {"name": "r²SCAN+U without spin–orbit coupling or phonons, as the bare bands' conductivity masses, averaged over each edge's carriers at 300 K", "program": "The DFT code and BoltzTraP2 26.3.1", "known_error": "We have no test on magnets, whose masses depend strongly on the functional and the U."}, "notes": ["A carrier's mass is the harmonic mean over directions.", "The distance to the next band is the least at one k-point, among the states within 0.1 eV of the edge.", "A density-of-states mass is that of one band with both spins which would hold as many carriers.", "Spin–orbit coupling on its heavy atoms can change the masses markedly.", "The moments are held in their order, which a real crystal may have lost at 300 K. Another order, even of nearly the same energy, can halve or double a heavy mass.", "Values are capped at 50 mₑ. A heavier mass is only rough, and the interpolation's noise can make it far too light.", "These masses can depend strongly on the U, and with the same U two codes differed by a quarter in one of our tests. Real carriers in such a crystal may hop as small polarons, which are left out.", "Coordinates of k are in the reciprocal axes of the conventional cell.", "The remaining notes are on the crystal's structure and ground state.", "The gap in r²SCAN+U may be too narrow, but a U on Mo or W can also open a gap in a crystal that is really a metal.", "The magnetic orders were compared without spin–orbit coupling, which is strong on W, and can change which is lowest.", "r²SCAN+U can choose the wrong magnetic order, or give one to a crystal that really has none.", "A U can give moments to a compound with one d electron that really has none, as it does the metal SrVO₃, and VO₂, whose ions really pair.", "With a U, an order of the d orbitals can distort a crystal far more than it really does."], "values": {"electron_mass_mₑ": 1.3, "electron_masses_by_direction_mₑ": {"along a": 0.44, "along c": 48, "along b": "over 50"}, "electron_density_of_states_mass_mₑ": 3.8, "effective_density_of_conduction_states_at_300_K_per_cm3": 1.8e+20, "conduction_bottom_at": "Γ", "distance_to_the_next_conduction_band_of_its_spin_eV": 0.0, "distance_to_the_conduction_bottom_of_the_other_spin_eV": 0.63, "hole_mass_mₑ": 1.6, "hole_masses_by_direction_mₑ": {"along b": 1.3, "along a": 1.6, "along c": 2.5}, "hole_density_of_states_mass_mₑ": 4.5, "effective_density_of_valence_states_at_300_K_per_cm3": 2.4e+20, "valence_top_at": "zone-boundary point k = (0, 0.5, 0)", "distance_to_the_next_valence_band_of_its_spin_eV": 0.0, "distance_to_the_valence_top_of_the_other_spin_eV": 2.04}, "structure": {"cell": {"a": 5.197, "b": 6.65, "c": 11.21}, "sites": [["W", "4a", 0.2484, 0.079, 0.0636], ["P", "4a", 0.2343, 0.7201, 0.8433], ["O", "4a", 0.0166, 0.2753, 0.9841], ["O", "4a", 0.0332, 0.1245, 0.6482], ["O", "4a", 0.0648, 0.429, 0.3914], ["O", "4a", 0.2014, 0.2384, 0.2133], ["O", "4a", 0.2457, 0.915, 0.914]], "relaxed_in": "r²SCAN+U (U = 3 eV on W)", "starting_structure": "a calculated one from the Materials Project"}, "ground_state": {"method": "r²SCAN+U", "program": "dft", "energy_above_hull_meV_per_atom": 0, "magnetic_order": "ferromagnetic"}, "notes_on_the_results": {"notes": ["Electrons, whose edge lies at Γ: 0.44 mₑ along a, 48.1 along c and 64 along b, with a harmonic mean of 1.29. Their density-of-states mass, that of one band with both spins which would hold as many carriers as all their valleys do, is 3.78 mₑ. At the edge's own wavevector, the next band of its spin lies 0.03 eV higher. Among the states within 0.1 eV of the edge, that vertical distance falls to zero. The other spin's edge lies about 0.63 eV higher.", "Two bands of one spin meet at the valence top.", "The remaining notes are on the crystal's structure and ground state.", "The crystal's relaxation began in space group Pnma with 28 atoms in the primitive cell, and didn't keep that symmetry."]}, "run_times": {"this_property": ["r²SCAN+U single point with band energies, 7 runs (28 atoms, 144 k-points, spin-polarised): from 52 s (bands at 2 k-points) to 3.0 min (bands at 320 k-points) on 16 vCPUs (AMD EPYC), summing to 15 min.", "BoltzTraP2, band interpolation and Boltzmann transport (28 atoms, 6 bands, 639 irreducible k-points): 19 s on 4 vCPUs (AMD EPYC).", "Together these used 4.0 vCPU-hours."]}}